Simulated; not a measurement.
{"formula": "ScMgAg3", "space_group": "Cmcm", "property": "optical response and colour of a metal", "method": {"name": "r²SCAN", "program": "dft", "known_error": "In our tests on 21 metals, its reflectance near 633 nm missed the measured one by 4 percentage points in the median, but by 19 to 28 in copper, TiN and AuAl₂, and in an earlier test by 38 in VN."}, "notes": ["The spectrum is that of independent particles, without local fields or spin–orbit coupling. The free electrons' damping isn't calculated, but taken as 0.1 eV. The transitions between bands are smeared by 0.1 eV, and their lifetimes, which would smooth peaks and dips, are left out.", "A reflectance is a flat surface's at normal incidence, and the colour is that of its mirror reflection in daylight. They and ε are means over polarisations. The film is free-standing and has that mean ε, and the sunlight is AM1.5G. The sphere is far smaller than the wavelength, and a value for a range is a mean over photon energy. The dip is the lowest clear local minimum from 390 to 750 nm, and its place is only rough.", "r²SCAN puts the filled d bands of Ag too high, so any transitions from them begin too low, in a true metal by some tenths of an eV.", "The lowest plasmon is taken as the first energy at which ε₁ rises through zero with an ε₂ under 2, or under 5 if that zero is sharp. The strongest peak of energy loss can lie far higher. Over 8 eV ε₁ often grazes zero, so the plasmon can be many eV wide, and another zero could have counted. Its energy hasn't been tested against measurement."], "structure": {"cell": {"a": 4.898, "b": 15.392, "c": 4.883}, "sites": [["Sc", "4c", 0, 0.1466, 0.25], ["Mg", "4c", 0, 0.3557, 0.25], ["Ag", "4c", 0, 0.5485, 0.25], ["Ag", "4c", 0, 0.7491, 0.25], ["Ag", "4c", 0, 0.9515, 0.25]], "relaxed_in": "r²SCAN", "starting_structure": "a calculated one from the Alexandria database"}, "values": {"unscreened_plasma_energy_of_free_electrons_eV": 4.54, "least_unscreened_plasma_energy_over_polarisations_eV": 3.13, "polarisation_of_plasmon_and_onset": "along a", "lowest_plasmon_eV": 10.04, "interband_onset_eV": null, "reflectance_percent": {"450 nm": 46, "550 nm": 53, "633 nm": 56, "650 nm": 56}, "permittivity_at_633_nm": {"ε1": -5.8, "ε2": 12}, "dip_in_reflectance": {"wavelength_nm": 410, "reflectance_percent": 41}, "interband_ε2": {"0.5 eV": 68, "0.75 eV": 43, "1 eV": 43, "1.25 eV": 23, "1.5 eV": 16, "2 eV": 12, "3 eV": 8.2, "5 eV": 6.0}, "plasmonic_quality_−ε1/ε2_at_633_nm": 0.47, "colour_CIELAB": {"L*": 78, "a*": 1, "b*": 7, "C*": 7}, "sunlight_absorbed_by_an_opaque_piece_percent": 37, "daylight_through_a_10_nm_film_percent": 37, "width_of_hyperbolic_range_eV": 0.0, "absorption_of_a_small_sphere_in_water_um2_per_um3": {"400 to 700 nm": 25, "700 to 1350 nm": 6.2}, "mean_interband_ε2_from_800_to_2500_nm": 36}, "ground_state": {"method": "r²SCAN", "program": "dft", "energy_above_hull_meV_per_atom": 36, "magnetic_order": "none"}, "notes_on_the_results": {"notes": ["The free electrons' plasma energy is 4.54 eV (5.1 along a, 3.1 along b and 5.1 along c). The plasmon is given for light polarised along a, where the crystal conducts best. That polarisation's ε₁ first rises through zero at 2.81 eV, but with an ε₂ of 8.3 that is too damped to count as a plasmon. The lowest zero that is sharp, or has little loss, is the plasmon at 10.04 eV. By axis, the lowest plasmons are: none under 8 eV (a zero at 2.81 eV is too damped) along a, 4.77 eV (a zero at 0.63 eV is too damped) along b and none under 8 eV (a zero at 2.95 eV is too damped) along c.", "Up to 8 eV, the mean ε₂ of the transitions between bands has a local peak of 7.3 at 5.2 eV. For light polarised along a, the ε₂ of the transitions between bands is already over 1 at 0.3 eV, the lowest energy that is looked at, so no onset is given. A clear window, in which it stays under 1 just above the plasmon, is looked for only where the plasmon lies under 5 eV.", "At 633 nm, by axis, ε is −3.2 + 12i along a, −12 + 14i along b and −2.0 + 10i along c. Depending on the polarisation, it reflects 51% along a, 69% along b and 47% along c, a contrast of 21 points by the unrounded values.", "Between 0.5 and 5 eV, a small sphere of it in water absorbs with its most prominent peak at 4.68 eV, where its cross-section for each volume is 80 μm² per μm³ and ε is −0.85 + 4.1i for the polarisation that absorbs most. The sphere's plasmon needs ε₁ near −3.5 and a small ε₂.", "From 2.81 eV to 3.61 eV, ε₁ is negative for one polarisation and positive for another, and that is the widest of several such stretches. But to count as hyperbolic it has to be larger in size than ε₂ in both, and no such range is 0.05 eV wide. Within that stretch it comes nearest at 3.12 eV, where ε is 2.0 + 8.8i along a, −3.1 + 8.6i along b and 0.68 + 9.1i along c."]}, "run_times": {"this_property": ["r²SCAN single point with independent-particle optics (10 atoms, 336 k-points, 168-point k-mesh for the optics, 144 bands, k·p interpolation between the k-points): 2.5 min on 4 vCPUs (Intel Xeon)."]}}